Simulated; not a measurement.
{"formula": "Cs3Ca2PaTe6", "space_group": "C2/m", "property": "band gap", "method": {"name": "HSE06, without phonons or spin–orbit coupling, but for the values that name the coupling", "program": "dft", "known_error": "In our three tests on gaps that end in an empty f level, HSE06 without spin–orbit coupling lay 0 to 1.1 eV above the measured optical gap."}, "notes": ["The change that spin–orbit coupling makes to the gap is from HSE06 made self-consistent with it.", "Coordinates of k are in the reciprocal axes of the conventional cell.", "The remaining notes are on the crystal's structure and ground state.", "Few compounds of Pa have been made, so a missing competing phase is likelier than usual."], "structure": {"cell": {"a": 7.929, "b": 13.712, "c": 9.206, "beta": 106.54}, "sites": [["Cs", "2a", 0, 0, 0], ["Cs", "4g", 0, 0.3256, 0], ["Ca", "4h", 0, 0.1656, 0.5], ["Pa", "2d", 0, 0.5, 0.5], ["Te", "4i", 0.2499, 0, 0.6952], ["Te", "8j", 0.2217, 0.3417, 0.691]], "relaxed_in": "r²SCAN+rVV10", "starting_structure": "a calculated one from the Alexandria database"}, "values": {"band_gap_eV": 2.37, "gap_type": "indirect", "valence_top_at": "Γ", "conduction_bottom_at": "zone-boundary point k = (0, 0, 0.5)", "least_direct_gap_eV": 2.41, "least_direct_gap_at": "zone-boundary point k = (0, 1, 0.5)", "band_gap_with_spin_orbit_eV": 2.02, "least_direct_gap_with_spin_orbit_eV": 2.09}, "ground_state": {"method": "r²SCAN+rVV10", "program": "dft", "energy_above_hull_meV_per_atom": 0, "band_gap_eV": 1.52, "band_gap_with_spin_orbit_eV": 1.24, "magnetic_order": "none"}, "run_times": {"this_property": ["HSE06 single point with band energies, 2 runs (12 atoms): 2.2 min (12 k-points, bands at 2 k-points) and 5.5 min (3×3×3 k-mesh, bands at 8 k-points) on 16 vCPUs (Intel Xeon).", "HSE06+SOC single point with band energies (12 atoms, 12 k-points, bands at 2 k-points): 7.4 min on 32 vCPUs (Intel Xeon).", "Together these used 6.0 vCPU-hours."]}}